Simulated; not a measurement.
{"formula": "Ba2HBr2F", "space_group": "P-4m2", "property": "band gap", "method": {"name": "HSE06, without phonons or spin–orbit coupling, but for the values that name the coupling", "program": "our DFT code"}, "structure": {"cell": {"a": 4.508, "c": 7.333}, "sites": [["Ba", "2g", 0, 0.5, 0.1921], ["H", "1a", 0, 0, 0], ["Br", "2g", 0, 0.5, 0.6541], ["F", "1b", 0.5, 0.5, 0]], "relaxed_in": "r²SCAN+rVV10", "starting_structure": "a calculated one from the Open Quantum Materials Database"}, "values": {"band_gap_eV": 4.87, "gap_type": "direct", "valence_top_at": "Z", "conduction_bottom_at": "Z", "least_direct_gap_eV": 4.87, "band_gap_with_spin_orbit_eV": 4.85}, "ground_state": {"method": "r²SCAN+rVV10", "program": "our DFT code", "energy_above_hull_meV_per_atom": 0, "band_gap_eV": 4.23, "magnetic_order": "none"}, "repeats": [{"of": "relaxation and ground state", "report": ["VASP relaxed Ba₂HBr₂F again in r²SCAN+rVV10, from our DFT code's structure but with its own starting spins, with VASP's own PAW files and energies of the elements. Our DFT code's values are in brackets.", "It has space group P-4m2, with a = 4.515 Å (4.508 Å), c = 7.331 Å (7.333 Å), and no atom shifted by more than 0.005 Å within the cell.", "Formation energy: −2.588 eV per atom (−2.586).", "Volume: 24.91 Å³ per atom (24.84).", "Gap in HSE06: 4.88 eV (4.87).", "Gap in r²SCAN+rVV10: 4.24 eV (4.23).", "For the gap, VASP ran HSE06 on a coarse k-mesh. Its gap is corrected by the change in our DFT code's from that mesh to the ground state's, which is under 0.01 eV."], "run_times": {"this_calculation": ["The learned potential PET-OMat, finite-difference Hessian to precondition DFT's relaxation (6 atoms): 9 s on 4 vCPUs (AMD EPYC).", "Our DFT code, HSE06 single point with band energies (6 atoms, 18 k-points, bands at 1 k-point): 5 s on 16 vCPUs (AMD EPYC)."]}}, {"of": "a study of the band edges with spin–orbit coupling", "report": ["VASP calculated the crystal again in r²SCAN with spin–orbit coupling, self-consistently and with no atom moved. VASP's levels were taken at the k-points of our DFT code's edges. The bands without the coupling are our DFT code's, and so is the finding of which levels have opposed spins.", "Band gap with the coupling: 4.26 eV, direct, at Z.", "Without the coupling, neither edge is a threefold level that lies clear of the other bands, so no split-off energy is given.", "Spins at the valence edge: the band's two branches lie within 1 meV of each other. Near Z they part by 2αk, with a linear coefficient α of 0.05 eV Å across [0 0 1] and next to nothing along it.", "Spins at the conduction edge: the band's two branches lie within 1 meV of each other. Near Z they have no splitting that is linear in k, or one with a coefficient under 0.05 eV Å. The fit gives about 0.024, which is too small for this tool to resolve."]}], "notes_on_the_results": {"notes": ["The gap with spin–orbit coupling is HSE06's, less the 0.02 eV that the coupling takes from the gap in r²SCAN on this structure."], "on_the_method": {"known_error": "In our tests on ten ionic halides to which it gave 4 to 6 eV, HSE06 was 1.1 to 2.6 eV narrower than the measured band gap."}}, "run_times": {"this_property": ["Our DFT code, HSE06 single point (6 atoms, 32 k-points): 5 s on 16 vCPUs (AMD EPYC).", "Our DFT code, r²SCAN single point, 2 runs (6 atoms): 6 s (64 k-points) and 11 s (256 k-points) on 4 vCPUs (Intel Xeon).", "Our DFT code, r²SCAN single point with band energies, 2 runs (6 atoms, 64 k-points): 10 s (bands at 13 k-points) and 17 s (bands at 63 k-points) on 4 vCPUs.", "Our DFT code, r²SCAN+SOC single point with band energies (6 atoms, 64 k-points, with a search for the band edges over many further k-points): 8 s on 16 vCPUs (AMD EPYC).", "Together these used 6.4 vCPU-minutes.", "Of these, the runs added for a study of the band edges with spin–orbit coupling (methods run: r²SCAN, r²SCAN+SOC) used 5.1 vCPU-minutes.", "A calculation may also rest on runs that weren't added for it."]}}